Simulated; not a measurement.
{"formula": "La2US5", "space_group": "Pnma", "property": "effective masses", "method": {"name": "r²SCAN without spin–orbit coupling or phonons, as the bare bands' conductivity masses, averaged over each edge's carriers at 300 K", "program": "The DFT code and BoltzTraP2 26.3.1", "known_error": "We have no test on magnets or on f bands, whose masses depend strongly on the functional."}, "notes": ["A carrier's mass is the harmonic mean over directions.", "The distance to the next band is the least at one k-point, among the states within 0.1 eV of the edge.", "A density-of-states mass is that of one band with both spins which would hold as many carriers.", "The moments are held in their order, which a real crystal may have lost at 300 K. Another order, even of nearly the same energy, can halve or double a heavy mass.", "In reality an actinide's 5f bands are much changed by spin–orbit coupling and by correlation, which are left out, so the figures for any edge that is made of them are only a rough guide.", "The remaining notes are on the crystal's structure and ground state.", "A partly filled 5f shell has several states in r²SCAN, and a calculation can end in one that is up to 0.1 eV per atom above the lowest, with another gap and another ranking of the magnetic orders.", "The ground state's moments on uranium are the spins alone, without the orbital moments that spin–orbit coupling brings. The real moments on uranium, and their order, may be quite different, or they may vanish.", "r²SCAN puts the filled 5f levels of uranium too high and the empty ones too low, so the real gap may be much wider than r²SCAN's.", "The ground state's band edges weren't searched for again with spin–orbit coupling, so its gap with that may be too wide. The ground state's two gaps alone don't show whether spin–orbit coupling has inverted the bands.", "With spin–orbit coupling a gap in r²SCAN is usually too narrow, unless the bands are inverted, so it needn't be nearer the real one than the gap without.", "r²SCAN can choose the wrong magnetic order, or give one to a crystal that really has none."], "caution": "Some of these results are doubtful; see the notes after them.", "values": {"electron_mass_mₑ": 1.2, "electron_masses_by_direction_mₑ": {"along b": 0.92, "along a": 1.2, "along c": 1.5}, "electron_density_of_states_mass_mₑ": 0.62, "effective_density_of_conduction_states_at_300_K_per_cm3": 1.2e+19, "conduction_bottom_at": "Γ", "distance_to_the_next_conduction_band_of_its_spin_eV": 0.08, "distance_to_the_conduction_bottom_of_the_other_spin_eV": 0.35, "hole_mass_mₑ": 3.0, "hole_masses_by_direction_mₑ": {"along b": 1.4, "along c": 5.0, "along a": 9.8}, "hole_density_of_states_mass_mₑ": 1.8, "effective_density_of_valence_states_at_300_K_per_cm3": 5.9e+19, "valence_top_at": "Γ", "distance_to_the_next_valence_band_of_its_spin_eV": 0.0, "distance_to_the_valence_top_of_the_other_spin_eV": 1.01}, "structure": {"cell": {"a": 11.993, "b": 8.299, "c": 7.601}, "sites": [["La", "8d", 0.1753, 0.0015, 0.0288], ["U", "4c", 0.0094, 0.25, 0.5688], ["S", "4c", 0.0015, 0.25, 0.9533], ["S", "4c", 0.1876, 0.25, 0.3367], ["S", "4c", 0.2872, 0.25, 0.8099], ["S", "8d", 0.092, 0.5385, 0.6635]], "relaxed_in": "r²SCAN", "starting_structure": "a calculated one from the Materials Project"}, "ground_state": {"method": "r²SCAN", "program": "dft", "energy_above_hull_meV_per_atom": 0, "magnetic_order": "ferromagnetic", "kind_of_order_is_decided_in_this_method": false}, "notes_on_the_results": {"notes": ["Spin–orbit coupling, which is left out, takes much of r²SCAN's gap, so the real masses may be far from these, and even several times lighter.", "The gap of these bands, 0.33 eV, is well under HSE06's, 1.63, so their edges may be other states than the real ones, or have other shapes.", "The remaining notes are on the crystal's structure and ground state.", "The magnetic order is undecided, since the lowest states are too close to rank with confidence.", "The gap depends on the order: in r²SCAN and on the same k-points, another state, with opposed spins and no net moment, has a gap that is 0.11 eV wider."]}, "run_times": {"this_property": ["r²SCAN single point with band energies, 7 runs (32 atoms, 72 k-points, spin-polarised): from 99 s (bands at 20 k-points) to 3.0 min (bands at 160 k-points) on 16 vCPUs (AMD EPYC), summing to 17 min.", "BoltzTraP2, band interpolation and Boltzmann transport (32 atoms, 17 bands, 199 irreducible k-points): 4 s on 4 vCPUs (Intel Xeon).", "Together these used 4.5 vCPU-hours."]}}